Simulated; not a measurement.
{"formula": "Ba3Fe2O8", "space_group": "C2/m", "property": "relaxed structure and formation energy", "method": {"name": "r²SCAN+U (U = 2.5 eV on Fe)", "program": "dft", "known_error": "On oxides and halides with a U in our tests, it missed measured formation enthalpies by 0.03 eV per atom and volumes by 1% on average. Its competing phases and elements may have used any of our builds. Put on one zero, their energies agreed within 0.13 meV per atom in nine of ten, but about one magnetic run in fifty ended in another state."}, "notes": ["The hull is built from a list of measured and predicted phases of these elements, in the same method. Most of those were relaxed by a learned potential and then loosely by DFT, which in a few left the potential's cell as it was.", "The energies of the metals with a U, and of O₂, F₂ and Cl₂, each have a shift that is fitted to measured formation enthalpies.", "A label such as Ba1 counts that element's sites, in the structure's order.", "The formation energy is relative to bcc Ba, Fe's fitted energy and O₂'s fitted energy.", "In our tests on oxides, the gap in r²SCAN with a U missed measured ones by 0.5 eV on average, and was about as often too wide as too narrow.", "r²SCAN+U can choose the wrong magnetic order, or give one to a crystal that really has none.", "With a U, an order of the d orbitals can distort a crystal far more than it really does."], "caution": "Some of these results are doubtful; see the notes after them.", "structure": {"cell": {"a": 9.848, "b": 5.722, "c": 7.851, "beta": 113.52}, "sites": [["Ba", "2a", 0, 0, 0], ["Ba", "4i", 0.2068, 0, 0.6219], ["Fe", "4i", 0.4074, 0, 0.2189], ["O", "4i", 0.2673, 0, 0.295], ["O", "4i", 0.3089, 0, 0.9842], ["O", "8j", 0.0257, 0.2681, 0.3084]], "relaxed_in": "r²SCAN+U (U = 2.5 eV on Fe)", "before_relaxation": {"source": "a guess, made by putting other elements into another crystal's structure, and relaxing or resizing it with learned potentials", "space_group": "R-3m", "cell": {"a": 5.689, "c": 21.444}, "sites": [["Ba", "3a", 0, 0, 0], ["Ba", "6c", 0, 0, 0.2065], ["Fe", "6c", 0, 0, 0.406], ["O", "6c", 0, 0, 0.3277], ["O", "18h", 0.1608, 0.8392, 0.5654]]}}, "values": {"formation_energy_eV_per_atom": -2.096, "energy_above_hull_meV_per_atom": 106, "band_gap_eV": 0.39, "gap_is_direct": false, "least_direct_gap_eV": 0.68, "density_g_per_cm3": 5.33, "volume_Å3_per_atom": 15.6, "magnetic_order": "antiferromagnetic", "kind_of_order_is_decided_in_this_method": true, "net_moment_μB_per_formula_unit": 0.0, "dimensions_of_bonding": 3, "is_polar": false, "nearest_neighbours_Å": {"Fe–O": 1.71, "Ba–O": 2.61}, "neighbours": {"Ba1": "12 O at 2.73 to 3.40 Å", "Ba2": "10 O at 2.61 to 2.98 Å", "Fe": "4 O (2 at 1.71 and 2 at 1.72 Å) [FeO₄ tetrahedron, angles 101 to 116°]", "O1": "1 Fe at 1.71 Å and 4 Ba (1 at 2.73, 1 at 2.86 and 2 at 2.92 Å)", "O2": "1 Fe at 1.71 Å and 4 Ba (1 at 2.61, 1 at 3.09 and 2 at 3.40 Å)", "O3": "1 Fe at 1.72 Å and 4 Ba at 2.79 to 2.98 Å"}, "shortest_distances_of_other_pairs_Å": {"Ba–Fe": 3.48, "Ba–Ba": 3.72}, "lowest_mixture_of_other_formulas": [{"formula": "BaFeO3", "space_group": "R3m", "share_of_atoms": 0.769, "formation_energy_eV_per_atom": -2.208}, {"formula": "BaO2", "space_group": "I4/mmm", "share_of_atoms": 0.231, "formation_energy_eV_per_atom": -2.186, "structure_is_from": "the Materials Project"}], "energy_above_that_mixture_meV_per_atom": 106}, "notes_on_the_results": {"notes": ["A learned potential took the relaxation's first steps, and DFT finished it. Its relaxation looked for no distortion of lower symmetry, except any that an order of spins or orbitals brings. A separate calculation of its harmonic phonons, in the same method, gave an imaginary mode. That may mean that the crystal would distort at 0 K, but in a metal or a magnet it can also be only an error of that calculation. These values are for the structure as given.", "The crystal's relaxation began in space group R-3m with 13 atoms in the primitive cell, and didn't keep that symmetry.", "Through its 12 O, Ba1 shares faces with 8 Ba, and edges with 6 Ba and 6 Fe. Through its 10 O, Ba2 shares faces with 7 Ba, edges with 3 Fe, and corners with 6 Ba and 4 Fe. Through its 4 O, Fe shares edges with 6 Ba, and corners with 4 Ba.", "Another structure of this formula, one built by analogy with a form of Ba₃Mn₂O₈, in space group R-3m, lies 12 meV per atom above the crystal.", "Occupations of the d shells' natural orbitals, out of 1 for each spin, with U = 2.5 eV on Fe: Fe, majority 0.99 × 3, 0.66, 0.65 and minority 0.41 × 2, 0.35, 0.28, 0.27.", "The electrons with a U may settle in several states, and this is the lowest that a search found in this cell. The orbitals with a U have less symmetry than the starting structure, and the atoms were free to follow.", "The band gap is indirect, from Γ to the zone-boundary point k = (0.5, 0.5, −0.5). The least direct gap lies at the zone-boundary point k = (0.5, 0.5, −0.5). Here k is in the reciprocal axes of the conventional cell."]}, "run_times": {"relaxation_and_ground_state": ["The learned potential PET-OMat, first guess at the structure, which DFT may not use (13 atoms): 11 s on 4 vCPUs (AMD EPYC).", "r²SCAN+U single point, 34 runs: from 9 s (13 atoms, 60 k-points, light settings) to 60 s (13 atoms, 48 k-points, spin-polarised) on 4 vCPUs, summing to 12 min.", "r²SCAN+U single point, 42 runs (spin-polarised): from 7 s (13 atoms, 108 k-points, light settings) to 47 s (52 atoms, 32 k-points, light settings) on 16 vCPUs (AMD EPYC), summing to 10 min.", "r²SCAN+U search for the lowest filling of the orbitals, 3 runs (13 atoms, spin-polarised, light settings): from 15 s (15 k-points) to 33 s (16 k-points) on 4 vCPUs (AMD EPYC), summing to 77 s.", "r²SCAN+U relaxation, 5 runs (13 atoms): from 11 s (196 k-points, 6 steps) to 83 s (192 k-points, spin-polarised, 15 steps) on 16 vCPUs (AMD EPYC), summing to 3.4 min.", "r²SCAN+U single point (26 atoms, 64 k-points, spin-polarised, light settings): 20 s on 16 vCPUs (AMD EPYC).", "r²SCAN+U single point with band energies, 3 runs (13 atoms, 192 k-points, spin-polarised): from 25 s (bands at 43 k-points) to 43 s (bands at 172 k-points) on 16 vCPUs (AMD EPYC), summing to 94 s.", "Together these used 5.0 vCPU-hours."]}}